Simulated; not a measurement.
{"formula": "KSc(C2O4)2·2H2O", "space_group": "P6_222", "property": "effective masses", "method": {"name": "r²SCAN+rVV10 without spin–orbit coupling or phonons, as the bare bands' conductivity masses, averaged over each edge's carriers at 300 K", "program": "The DFT code and BoltzTraP2 26.3.1"}, "notes": ["A carrier's mass is the harmonic mean over directions.", "The distance to the next band is the least at one k-point, among the states within 0.1 eV of the edge.", "A density-of-states mass gives the effective density of states at 300 K, and can lie under the conductivity mass where a band isn't parabolic.", "The remaining notes are on the crystal's structure and ground state.", "The gap in r²SCAN+rVV10 is typically 20 to 30% too narrow, by our tests."], "caution": "Some of these results are doubtful; see the notes after them.", "structure": {"cell": {"a": 8.764, "c": 11.54}, "sites": [["K", "3a", 0, 0, 0], ["Sc", "3c", 0.5, 0, 0], ["H", "12k", 0.0989, 0.3449, 0.1841], ["C", "6j", 0.2084, 0.4168, 0.5], ["C", "6j", 0.3091, 0.6182, 0.5], ["O", "6h", 0.229, 0, 0.5], ["O", "12k", 0.079, 0.3422, 0.5666], ["O", "12k", 0.2417, 0.552, 0.7746]], "relaxed_in": "r²SCAN+rVV10", "starting_structure": "a calculated one from the Materials Project"}, "values": {"electron_mass_mₑ": 5.3, "electron_masses_by_direction_mₑ": {"in the ab plane": 4.0, "along c": 14}, "electron_density_of_states_mass_mₑ": 4.2, "effective_density_of_conduction_states_at_300_K_per_cm3": 2.2e+20, "conduction_bottom_at": "A", "distance_to_the_next_conduction_band_eV": 0.0, "hole_mass_mₑ": 13, "hole_masses_by_direction_mₑ": {"in the ab plane": 10, "along c": 21}, "hole_density_of_states_mass_mₑ": 12, "effective_density_of_valence_states_at_300_K_per_cm3": 9.9e+20, "valence_top_at": "H", "distance_to_the_next_valence_band_eV": 0.0}, "ground_state": {"method": "r²SCAN+rVV10", "program": "dft", "energy_above_hull_meV_per_atom": 62, "magnetic_order": "none"}, "notes_on_the_results": {"on_the_method": {"known_error": "We have no test on bands as narrow as its electrons' and holes', whose masses depend strongly on the functional, and whose real carriers often hop as small polarons."}}, "run_times": {"this_property": ["r²SCAN+rVV10 single point with band energies, 5 runs (60 atoms, 18 k-points): from 14 s (bands at 3 k-points) to 3.7 min (bands at 320 k-points) on 16 vCPUs (AMD EPYC), summing to 9.3 min.", "BoltzTraP2, band interpolation and Boltzmann transport (60 atoms, 15 bands, 73 irreducible k-points): 3 s on 4 vCPUs (Intel Xeon).", "Together these used 2.5 vCPU-hours."]}}